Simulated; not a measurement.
{"formula": "NaCeCl4", "space_group": "P-1", "property": "refractive index and optical absorption", "method": {"name": "r²SCAN+U by independent particles, moved to HSE06's gap, without excitons, local fields, phonons or spin–orbit coupling", "program": "dft", "known_error": "We have no test on magnets, and in our tests on 54 other crystals with direct gaps over 1.2 eV, it missed the refractive index measured below the gap by 3% on average."}, "notes": ["Spin–orbit coupling, which is left out, splits a partly filled f shell, and may change the gap and this spectrum markedly.", "The onsets share the error of HSE06's gap. We have no test on such magnets, and in our tests on 44 magnetic insulators of 3d metals HSE06 missed the measured gap by 0.7 eV on average.", "Coordinates of k are in the reciprocal axes of the conventional cell.", "The remaining notes are on the crystal's structure and ground state.", "In our tests on UO₂, CeO₂ and CeF₃, the gap in r²SCAN+U was about 1 to 3 eV too narrow (against the measured gaps in Chen and Kaltsoyannis, J. Phys. Chem. C 126, 11426, 2022; Lukens et al., Chemical Science, 2023; and Itoh et al., Journal of Luminescence, 2009).", "r²SCAN+U can choose the wrong magnetic order, or give one to a crystal that really has none."], "caution": "Some of these results are doubtful; see the notes after them.", "structure": {"cell": {"a": 6.797, "b": 6.918, "c": 7.056, "alpha": 89.84, "beta": 88.45, "gamma": 80.22}, "sites": [["Na", "2i", 0.2248, 0.1867, 0.04], ["Ce", "2i", 0.2146, 0.702, 0.4446], ["Cl", "2i", 0.056, 0.4937, 0.7519], ["Cl", "2i", 0.0755, 0.9928, 0.7259], ["Cl", "2i", 0.4084, 0.7976, 0.1297], ["Cl", "2i", 0.4213, 0.3087, 0.375]], "relaxed_in": "r²SCAN+U (U = 1 eV on Ce)", "starting_structure": "a guess, made by putting other elements into another crystal's structure, and relaxing or resizing it with learned potentials"}, "values": {"refractive_index_at_long_wavelengths": 1.66, "electronic_permittivity": 2.76, "refractive_index_at_589_nm": 1.68, "refractive_index_at_589_nm_by_polarisation": {"at 39° from b": 1.67, "at 52° from b": 1.68, "at 39° from c": 1.69}, "birefringence_at_long_wavelengths": 0.024, "birefringence_at_589_nm": 0.025, "abbe_number": 54, "onset_of_direct_absorption_at_1_per_μm_eV": 5.98, "onset_above_band_gap_eV": 1.39, "onset_of_direct_absorption_at_10_per_μm_eV": 6.58, "direct_absorption_at_589_nm_per_μm": 0, "efficiency_of_an_ideal_solar_cell_0.5_μm_thick_by_direct_absorption_percent": 0.0}, "ground_state": {"method": "r²SCAN+U", "program": "dft", "energy_above_hull_meV_per_atom": 26, "magnetic_order": "ferromagnetic", "kind_of_order_is_decided_in_this_method": false}, "notes_on_the_results": {"notes": ["Every transition is moved up by 2.63 eV, which makes the least direct gap 4.59 eV, as in HSE06. That is also its band gap.", "The transition across r²SCAN+U's least direct gap, at the zone-boundary point k = (0, 0, 0.5), is forbidden or nearly so: its Kane energy 2|p|²/m is under 0.01 eV. No transition at that point up to 3.0 eV higher has a mean Kane energy of 1 eV.", "Direct absorption that is under 1 per μm, but can still matter in a thick piece, begins at the least direct gap of 4.59 eV.", "Some polarisation reaches 1 per μm at 4.60 eV, but from 4.71 to 5.38 eV none does, and only at 6.44 eV do they all. The first polarisation lies at 9° from b and the last at 40° from c, 63° apart. In between, the strongest absorption falls back to 0.00 per μm, at 5.02 eV.", "Up to 12 eV, the mean ε₂, smoothed by 0.1 eV, has peaks of 0.53 at 6.7 eV, 1.1 at 7.6 eV and 5.6 at 10.8 eV.", "The shift exceeds the gap that it corrects, so the strength of the absorption near the edge is uncertain. Where that absorption is strong, the index is uncertain too, even at long wavelengths. In a magnet one shift for all transitions is crude, and those within an ion's own shell, which colour many such crystals, are missing. r²SCAN+U misplaces the f levels of Ce, so the transitions from or to them are unreliable.", "A weaker band lies below the main absorption, and the onset at 1 per μm may be either's.", "The remaining notes are on the crystal's structure and ground state.", "Learned potentials relaxed some other structures of this formula and put them higher, and DFT didn't calculate them, so one may still be lower.", "The magnetic order is undecided, since the lowest states are too close to rank with confidence.", "The gap depends on the order: in r²SCAN+U and on the same k-points, another state, with opposed spins and no net moment, has a gap that is 0.11 eV wider."]}, "run_times": {"this_property": ["HSE06 single point with band energies (12 atoms, 3×3×3 k-mesh, bands at 7 k-points, spin-polarised): 5.6 min on 16 vCPUs (Intel Xeon).", "r²SCAN+U single point with independent-particle optics, 2 runs (12 atoms, 144 k-points, spin-polarised): 2.6 min (1 k-point for the optics, 47 empty bands) and 22 min (83 empty bands, k·p interpolation between the k-points) on 16 vCPUs (Intel Xeon).", "Together these used 7.9 vCPU-hours."]}}